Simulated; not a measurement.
{"formula": "PdSnSb", "space_group": "F-43m", "property": "Bader charges", "method": {"name": "r²SCAN, with Bader's analysis of the density", "program": "our DFT code", "known_error": "In our tests on over 100 crystals, our DFT code's and VASP's mean charges of an element differed by 0.01 e in the median, and by about 0.3 e at most, in perchlorates, where our DFT code's match a calculation with all the electrons."}, "notes": ["A Bader charge is not an oxidation state: in a salt it's usually smaller, and in an alloy it also counts how the atoms share the space.", "Our own script averages the atoms' charges, and gives any maximum of the density on a bond between two like atoms of a non-metal or metalloid to those atoms.", "Electrons between the atoms, as in an electride, count as an atom's unless the density has a maximum there.", "The values leave out spin–orbit coupling."], "values": {"mean_charges_e": {"Pd": -0.6, "Sn": 0.51, "Sb": 0.1}, "mean_basin_volumes_Å3": {"Pd": 20.2, "Sn": 23.2, "Sb": 26.7}}, "structure": {"cell": {"a": 6.549}, "sites": [["Pd", "4a", 0, 0, 0], ["Sn", "4c", 0.25, 0.25, 0.25], ["Sb", "4d", 0.75, 0.75, 0.75]], "relaxed_in": "r²SCAN", "starting_structure": "a calculated one from the Alexandria database"}, "ground_state": {"method": "r²SCAN", "program": "our DFT code", "energy_above_hull_meV_per_atom": 82, "magnetic_order": "none"}, "notes_on_the_results": {"notes": ["The remaining notes are on the crystal's structure and ground state.", "The crystal lies 82 meV per atom above another structure of this formula, one built by analogy with a form of PtSnSb, in space group P2_1/c."]}, "run_times": {"this_property": ["Our DFT code, r²SCAN single point with Bader charges (3 atoms, 15×15×15 k-mesh): 9 s on 4 vCPUs (AMD EPYC)."]}}